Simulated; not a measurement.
{"material": "amorphous Sb₂₇Ge₇Te₆₆", "nominal_atomic_percent": {"Ge": 7.0, "Sb": 27.0, "Te": 66.0}, "how_its_cells_were_made": "A learned potential (a NEP) cooled 6 melts of about 100 atoms (starting temperature 1200 K) at 0.7 to 2.1 K/ps, under 0.3 GPa, and another, PET-MAD, annealed them. VASP, in r²SCAN+rVV10 without spin, then relaxed each glass's atoms and volume at 0 K. The melts were cooled under a load, which was chosen to bring six trial glasses near their measured densities. So fast a quench leaves more disorder than a real glass has, and the composition may really crystallise or unmix.", "cell": "Number 3 of 6. One cell's values scatter about the glass's.", "atoms_in_the_cell": {"Ge": 7, "Sb": 26, "Te": 64}, "structure": {"method": "A learned potential's quench, last relaxed in r²SCAN+rVV10 by our DFT code.", "cubic_cell_side_angstrom": 15.044, "positions_angstrom": {"Ge": [[1.72, 0.2, 1.86], [10.11, 4.25, 2.45], [2.54, 4.99, 5.4], [10.72, 7.05, 5.06], [4.38, 1.76, 6.36], [10.31, 14.73, 12.14], [5.39, 10.71, 12.51]], "Sb": [[6.1, 13.3, 6.05], [5.49, 3.88, 3.25], [13.19, 1.93, 0.85], [13.7, 4.2, 4.48], [6.75, 9.79, 8.96], [9.78, 12.8, 7.86], [10.17, 0.6, 1.74], [10.21, 9.37, 10.97], [13.93, 0.23, 13.59], [1.19, 8.94, 5.63], [2.26, 1.08, 9.61], [7.84, 13.26, 14.37], [1.85, 10.9, 1.98], [2.84, 14.46, 13.09], [3.3, 6.73, 11.77], [12.77, 0.05, 9.18], [12.83, 11.12, 1.23], [8.61, 5.89, 9.45], [0.99, 13.47, 5.2], [7.44, 2.11, 8.63], [2.47, 3.5, 14.45], [6.19, 5.58, 14.4], [14.36, 8.55, 13.39], [10.53, 7.7, 14.76], [7.75, 9.84, 4.6], [14.64, 11.49, 8.62]], "Te": [[13.83, 0.43, 3.19], [4.45, 4.12, 12.31], [7.66, 10.42, 0.38], [1.75, 9.6, 10.6], [7.52, 14.71, 1.82], [11.85, 1.71, 11.64], [3.9, 11.31, 10.38], [4.11, 5.5, 1.33], [11.16, 12.78, 10.52], [0.26, 3.55, 1.7], [13.88, 2.86, 8.88], [2.76, 2.56, 4.34], [4.84, 12.58, 14.35], [8.36, 4.3, 6.99], [3.34, 9.07, 3.55], [12.22, 5.35, 11.46], [7.05, 2.98, 0.2], [11.17, 3.67, 7.91], [4.75, 3.25, 8.45], [4.95, 5.88, 5.28], [8.13, 3.59, 11.0], [0.74, 10.99, 12.85], [11.95, 9.47, 5.09], [7.83, 11.33, 11.73], [4.43, 8.54, 13.68], [0.69, 6.26, 3.99], [0.11, 2.41, 6.45], [8.86, 7.34, 12.48], [12.69, 5.77, 14.14], [2.85, 7.65, 7.66], [10.58, 9.98, 2.5], [14.73, 11.25, 3.82], [12.6, 5.84, 6.73], [6.72, 1.04, 5.43], [13.17, 13.13, 6.86], [11.92, 6.15, 2.69], [10.96, 13.66, 14.43], [9.72, 3.63, 14.95], [9.42, 9.21, 8.17], [6.04, 7.02, 9.6], [10.33, 0.56, 7.48], [14.6, 8.8, 1.21], [12.75, 7.83, 10.37], [2.02, 11.44, 7.07], [5.97, 10.74, 2.5], [7.04, 13.16, 8.72], [3.24, 14.67, 7.28], [11.83, 10.09, 13.65], [8.62, 12.54, 4.89], [13.82, 8.89, 7.37], [3.18, 13.32, 3.3], [5.54, 9.88, 6.31], [7.86, 0.37, 12.26], [1.53, 5.21, 7.8], [0.5, 13.96, 10.33], [7.98, 5.49, 3.43], [0.91, 1.98, 12.48], [10.36, 2.33, 4.14], [11.7, 13.69, 3.26], [3.93, 0.96, 0.2], [0.51, 13.44, 0.22], [4.56, 0.25, 11.0], [1.47, 6.34, 13.86], [7.64, 7.33, 1.43]]}}, "density": {"method": "The volume that VASP's r²SCAN+rVV10 gave after the learned potential's quench.", "known_error": "It was about 4% under the measured density in 32 chalcogenide glasses and films.", "g_per_cm3": 5.77}, "thermal_conductivity": {"method": "Calculated by the harmonic theory of Allen and Feldman, in r²SCAN+rVV10 without spin, by our plane-wave PAW DFT code. That relaxed the cell's atoms again at its volume, to 0.003 eV/Å, and found its force constants by perturbation theory, at 300 eV and Γ. They were interpolated to 4×4×4 wavevectors. The long-ranged forces of the Born charges are left out in this cell, where the filled and empty levels at that k-point, which may be a defect's, lie within 0.5 eV, and the levels there are smeared by 0.05 eV. A mode's diffusivity sums its couplings to the others by the heat flux, and we gave that sum's delta function a Gaussian's standard deviation of 0.27 meV, which is four spacings of the lower half of the modes. The modes have Bose–Einstein statistics, and the structure is frozen at every temperature. Anharmonicity, the long free paths of sound waves, any electrons' heat and a film's interfaces are left out.", "known_error": "It usually reads low, and it failed its check on changes. For about 35 chalcogenide glasses and films at room temperature, it gave a median of about 0.75 of the measured value, and 0.6 to 1.15 for eight in ten. Most bulk selenides read about 0.7, as did Ge₂Sb₂Te₅, the best-measured film, while one laboratory's films and two Te-rich glasses mostly read high. It followed the changes among bulk Ge–Ga–Se glasses, but among like tellurides it did worse than assuming none. Other temperatures are unchecked, and many such glasses soften or crystallise below 600 K.", "at_300_k_w_per_m_k": 0.155, "along_x_y_and_z_at_300_k_w_per_m_k": [0.165, 0.155, 0.146], "by_temperature_w_per_m_k": {"100 K": 0.146, "150 K": 0.152, "200 K": 0.154, "250 K": 0.155, "300 K": 0.155, "400 K": 0.156, "500 K": 0.156, "600 K": 0.156}}, "notes_on_the_results": {"remarks": ["4 of the 6 melts showed Bragg peaks at first, and ended amorphous only when cooled again, faster."]}, "run_times": ["r²SCAN+rVV10 relaxation, perturbation theory and Allen–Feldman sums in our DFT code (97 atoms): 2,758 s on 16 vCPUs (AMD EPYC)."]}